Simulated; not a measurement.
{"formula": "Rb2MgMnH6", "space_group": "P-3m1", "property": "Bader charges", "method": {"name": "r²SCAN, with Bader's analysis of the density", "program": "our DFT code", "known_error": "In our tests on over 100 crystals, our DFT code's and VASP's mean charges of an element differed by 0.01 e in the median, and by about 0.3 e at most, in perchlorates, where our DFT code's match a calculation with all the electrons."}, "notes": ["A Bader charge is not an oxidation state: in a salt it's usually smaller, and in an alloy it also counts how the atoms share the space.", "Our own script averages the atoms' charges, and gives any maximum of the density on a bond between two like atoms of a non-metal or metalloid to those atoms.", "The remaining notes are on the crystal's structure and ground state.", "r²SCAN can choose the wrong magnetic order, or give one to a crystal that really has none."], "caution": "The crystal's structure or ground state is in some doubt; see the notes after the results.", "values": {"mean_charges_e": {"Rb": 0.8, "Mg": 1.63, "Mn": 0.62, "H": -0.64}, "mean_basin_volumes_Å3": {"Rb": 29.6, "Mg": 6.1, "Mn": 12.3, "H": 12.8}}, "structure": {"cell": {"a": 6.038, "c": 4.898}, "sites": [["Rb", "2d", "1/3", "2/3", 0.2873], ["Mg", "1a", 0, 0, 0], ["Mn", "1b", 0, 0, 0.5], ["H", "6i", 0.1311, 0.8689, 0.7061]], "relaxed_in": "r²SCAN", "starting_structure": "a calculated one, made by putting other elements into a structure from the Materials Project or the Crystallography Open Database and relaxing it with the learned potential PET-OMat"}, "ground_state": {"method": "r²SCAN", "program": "our DFT code", "energy_above_hull_meV_per_atom": 8, "magnetic_order": "antiferromagnetic"}, "notes_on_the_results": {"notes": ["The remaining notes are on the crystal's structure and ground state.", "In its magnetic order, a distortion strains the crystal by up to 1.0% and shifts atoms by up to 0.02 Å, which is averaged out in the structure that is given.", "Without a U, the gap in r²SCAN of a compound with moments on an open d shell can be several times too narrow."]}, "run_times": {"this_property": ["Our DFT code, r²SCAN single point with Bader charges (20 atoms, 144 k-points, spin-polarised): 28 s on 16 vCPUs (Intel Xeon)."]}}